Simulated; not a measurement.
{"material": "amorphous SiO₂/largely crystalline HfO₂ with an oxide layer of 75% Ca and 25% Sc", "family": "dipole layers between amorphous silica and largely crystalline hafnia", "design": {"dopant": "Ca", "codopant": "Sc", "share": 25}, "added_cations_1e14_per_cm2": {"Ca": 5.44, "Sc": 1.81}, "method": "Learned potentials made this structure. NEP89 quenched the two films, and PET-MAD relaxed them, and then, with every mass set to 25 u, melted the middle of the stack at 5000 K, held it at 3200 K for 4.5 ps, cooled it to 1400 K in 9 ps and then to 100 K, and relaxed it. r²SCAN at 500 eV (PAW, Γ point, dipole correction) then relaxed it for up to 12 steps, towards 0.12 eV/Å. Atoms tagged 0 stayed where the potentials put them, and those tagged 2 moved as one body. The undoped stacks' and crystalline oxides' values were calculated beforehand in the DFT code, with the same PAW files. A threshold shift is the vacuum step of a blank, which is the same stack with a layer of HfO₂, less this stack's.", "check_against_measurements": "This method missed its check: for six elements, differences between mean shifts were 0.32 V off, where 0.25 was allowed and predicting no change gives 0.44. That supports a large change's direction, and not its size. The other quantities are unchecked. No measured shift was compared for Ca. Measured with Sc alone, in other stacks: −0.05 V for a whole film of its oxide, with fixed charge taken out (Adachi et al., ECS Transactions 11(4), 157, 2007).", "limits": "There is no silicon channel, gate metal or fixed charge, and the layer was put at the interface by hand. The potentials have no explicit long-range electrostatics. PET-MAD's energies favour large dipoles more than r²SCAN's do, so it probably exaggerates differences between layers. The slab's free faces can set its gap. The melt's height is fixed by an assumed volume for each oxide, which the added thickness mostly repeats.", "note": "This is one small glass. Its step scatters from glass to glass by 0.6 to 1.2 V, depending on the layer, so only the mean of many is a prediction. A state's shares are as the DFT code divides it among the atoms, and another division would give other shares.", "zero_of_the_shifts": "The blank only adds HfO₂ to HfO₂, which should shift nothing, yet its vacuum step lies 0.26 ± 0.05 V from that of the stack with no layer, for an unknown cause. So the zero of these shifts is unsure by about that much, and those from the blank were mostly more negative than the measured ones.", "threshold_shift_of_all_cells_V": {"mean": -0.64, "standard_error": 0.078, "cells": 128, "mean_from_the_stack_with_no_layer": -0.376}, "r2SCAN": {"vacuum_step_hafnia_less_silica_eV": -0.493, "slab_gap_eV": 3.95, "highest_filled_state_shares": {"O": 0.93, "Si": 0.0, "Hf": 0.04, "Ca": 0.0, "Sc": 0.03}, "lowest_empty_state_shares": {"O": 0.38, "Si": 0.0, "Hf": 0.6, "Ca": 0.0, "Sc": 0.01}, "threshold_shift_V": -0.872, "largest_force_left_eV_per_angstrom": 0.07, "dopants": {"Ca": {"effective_coordination_number": 5.18, "oxygen_bond_angstrom": 2.377, "share_of_its_oxygens_on_Si": 0.58, "share_of_its_oxygens_on_Hf": 0.58}, "Sc": {"effective_coordination_number": 4.82, "oxygen_bond_angstrom": 2.045, "share_of_its_oxygens_on_Si": 0.2, "share_of_its_oxygens_on_Hf": 0.9}}, "Si_O_Si_bridges": 42, "oxygens_on_one_Si": 12, "O_O_bonds": 0}, "structure_from_the_learned_potentials": {"cell_angstrom": [10.5, 10.5, 29.0], "elements": "O O O O O Si Si O Si Si Si Si O O O O O O Si O O O Si O Si Si O Si Si O O O O O O Si O O O O Si O O O O Si Si Si O O O Si Si Si O O O O O O O Si O O O Si O O Si Si O O Hf O O O Hf Hf O O O O Hf O O Hf O O Hf O Hf O O O Hf O O O O O Hf Hf O O O O O O O Hf O O O O O O O Hf Hf Hf Hf O O O O O Hf O O Hf Hf O O Hf Hf O O Hf Hf O Hf Hf O O Ca Ca O O Ca O O O O Ca Ca O Sc O Sc O Ca", "tags": "00011101110100101100001110110011101000110001010010101100001001111000111112211211212111211122221112222112222221121112112221112222221211211211122111111111111111111", "positions_angstrom": [[0.65, 7.372, 8.771], [7.923, 1.244, 9.0], [8.606, 9.774, 5.987], [9.386, 4.277, 12.042], [3.213, 9.949, 10.627], [8.242, 6.455, 9.952], [7.054, 9.508, 6.429], [7.39, 5.86, 11.233], [8.347, 2.767, 9.316], [3.402, 6.067, 13.16], [3.577, 5.791, 7.362], [2.694, 10.226, 15.209], [9.646, 9.429, 8.294], [1.666, 3.479, 5.435], [8.974, 7.856, 10.295], [0.365, 2.667, 7.533], [1.152, 4.84, 10.735], [1.973, 6.158, 13.867], [6.63, 6.561, 7.165], [2.725, 1.775, 7.056], [2.504, 6.864, 6.762], [7.392, 6.573, 8.609], [2.752, 2.366, 11.763], [3.098, 3.27, 10.432], [7.738, 4.286, 11.81], [6.426, 0.661, 8.737], [5.576, 0.552, 10.052], [10.171, 4.312, 10.605], [10.016, 9.482, 6.726], [9.395, 3.806, 5.662], [9.864, 2.865, 9.925], [9.392, 5.372, 9.672], [1.144, 10.366, 14.742], [0.58, 0.2, 6.543], [5.374, 9.624, 12.144], [1.262, 1.297, 7.546], [8.175, 3.65, 7.975], [7.003, 2.709, 5.736], [7.39, 3.333, 10.528], [3.455, 5.624, 11.553], [0.353, 3.848, 6.386], [1.536, 0.612, 8.975], [5.041, 6.431, 7.453], [1.574, 1.272, 11.47], [3.737, 4.37, 6.616], [4.663, 8.998, 13.479], [5.783, 1.675, 6.045], [3.136, 2.977, 6.051], [8.725, 0.273, 14.8], [4.432, 2.27, 5.318], [4.166, 7.524, 13.025], [7.929, 3.869, 6.388], [2.718, 4.855, 10.32], [1.701, 0.024, 10.444], [6.676, 9.743, 8.002], [6.801, 7.912, 6.26], [5.627, 1.62, 7.679], [6.175, 0.134, 5.603], [7.757, 7.983, 16.487], [0.434, 5.36, 7.003], [0.163, 8.031, 6.31], [10.231, 8.512, 9.501], [0.597, 9.346, 10.602], [7.008, 4.077, 13.181], [4.169, 1.516, 12.001], [0.928, 6.899, 7.216], [2.892, 5.455, 8.793], [7.207, 5.324, 6.278], [4.567, 0.138, 11.199], [8.249, 6.786, 15.407], [2.506, 3.15, 13.119], [9.634, 5.949, 15.597], [10.326, 2.634, 18.187], [1.475, 0.086, 21.669], [10.219, 8.192, 23.679], [6.62, 3.784, 19.634], [5.057, 4.868, 16.147], [3.222, 1.503, 22.153], [3.037, 9.342, 19.44], [10.273, 1.391, 20.04], [6.723, 0.133, 23.624], [5.402, 8.917, 18.469], [10.22, 6.751, 22.156], [2.786, 8.854, 16.035], [3.274, 3.804, 15.873], [8.312, 4.858, 19.563], [4.97, 7.866, 21.866], [3.168, 1.348, 20.094], [1.537, 0.106, 19.584], [1.444, 1.151, 17.826], [4.971, 9.339, 23.254], [8.482, 5.338, 21.67], [3.221, 0.134, 23.626], [8.468, 7.864, 21.868], [3.099, 2.444, 17.407], [4.645, 3.77, 18.021], [9.28, 0.843, 17.818], [6.717, 8.192, 23.682], [4.971, 2.617, 21.862], [6.723, 5.382, 23.625], [4.972, 4.089, 23.253], [1.329, 5.387, 19.476], [6.642, 6.422, 19.994], [10.224, 5.383, 23.629], [3.222, 5.384, 23.627], [3.222, 8.194, 23.68], [8.482, 0.086, 21.67], [1.474, 5.336, 21.67], [10.224, 0.132, 23.627], [10.202, 0.443, 15.984], [10.154, 4.059, 19.652], [8.472, 2.615, 21.867], [3.208, 6.121, 19.89], [8.131, 8.724, 19.03], [10.24, 6.596, 20.071], [1.471, 7.864, 21.869], [6.948, 5.732, 15.503], [9.956, 7.749, 18.271], [3.22, 6.754, 22.155], [6.719, 6.753, 22.156], [1.472, 9.339, 23.255], [8.476, 6.221, 18.137], [5.139, 6.265, 17.635], [1.697, 3.731, 18.255], [4.976, 0.09, 21.669], [10.223, 2.942, 23.677], [8.472, 9.338, 23.255], [6.72, 2.943, 23.678], [1.474, 2.614, 21.865], [1.474, 4.088, 23.254], [8.676, 0.031, 19.53], [3.224, 2.942, 23.679], [6.777, 0.962, 19.775], [6.738, 7.496, 18.233], [6.721, 1.505, 22.154], [0.0, 9.31, 19.481], [6.849, 0.73, 16.84], [8.475, 4.088, 23.254], [4.754, 10.478, 19.539], [10.285, 8.975, 16.69], [6.444, 2.338, 17.928], [10.223, 1.501, 22.153], [4.973, 5.339, 21.668], [1.2, 6.71, 17.939], [6.416, 6.507, 13.293], [0.772, 7.816, 14.993], [3.459, 10.016, 13.765], [10.409, 2.612, 16.045], [4.452, 2.517, 14.212], [3.265, 1.166, 15.729], [4.508, 5.27, 14.098], [6.114, 3.206, 15.991], [5.732, 8.868, 14.63], [8.292, 3.77, 15.439], [3.315, 7.766, 17.92], [4.64, 1.264, 18.049], [7.23, 9.8, 15.592], [8.253, 7.527, 13.996], [5.032, 5.098, 19.578], [8.377, 3.368, 17.856], [1.282, 4.151, 14.773]]}, "structure_after_r2SCAN": {"cell_angstrom": [10.5, 10.5, 29.0], "elements": "O O O O O Si Si O Si Si Si Si O O O O O O Si O O O Si O Si Si O Si Si O O O O O O Si O O O O Si O O O O Si Si Si O O O Si Si Si O O O O O O O Si O O O Si O O Si Si O O Hf O O O Hf Hf O O O O Hf O O Hf O O Hf O Hf O O O Hf O O O O O Hf Hf O O O O O O O Hf O O O O O O O Hf Hf Hf Hf O O O O O Hf O O Hf Hf O O Hf Hf O O Hf Hf O Hf Hf O O Ca Ca O O Ca O O O O Ca Ca O Sc O Sc O Ca", "tags": "00011101110100101100001110110011101000110001010010101100001001111000111112211211212111211122221112222112222221121112112221112222221211211211122111111111111111111", "positions_angstrom": [[0.65, 7.372, 8.771], [7.923, 1.244, 9.0], [8.606, 9.774, 5.987], [9.377, 4.302, 12.037], [3.218, 9.959, 10.607], [8.242, 6.467, 9.952], [7.054, 9.508, 6.429], [7.37, 5.878, 11.209], [8.337, 2.77, 9.324], [3.111, 6.177, 13.136], [3.577, 5.791, 7.362], [2.265, 10.209, 15.115], [9.646, 9.429, 8.294], [1.666, 3.479, 5.435], [8.981, 7.862, 10.294], [0.365, 2.667, 7.533], [1.135, 4.826, 10.707], [1.635, 6.163, 13.737], [6.63, 6.561, 7.165], [2.725, 1.775, 7.056], [2.504, 6.864, 6.762], [7.392, 6.573, 8.609], [2.747, 2.391, 11.717], [3.126, 3.316, 10.414], [7.726, 4.325, 11.81], [6.426, 0.661, 8.737], [5.614, 0.481, 10.077], [10.154, 4.314, 10.594], [10.016, 9.482, 6.726], [9.395, 3.806, 5.662], [9.855, 2.867, 9.919], [9.384, 5.379, 9.663], [0.746, 10.348, 14.572], [0.58, 0.2, 6.543], [5.253, 9.65, 12.269], [1.262, 1.297, 7.546], [8.175, 3.65, 7.975], [7.003, 2.709, 5.736], [7.391, 3.345, 10.537], [3.362, 5.722, 11.543], [0.353, 3.848, 6.386], [1.536, 0.612, 8.975], [5.041, 6.431, 7.453], [1.571, 1.297, 11.428], [3.737, 4.37, 6.616], [4.4, 9.087, 13.56], [5.783, 1.675, 6.045], [3.136, 2.977, 6.051], [8.31, 0.461, 14.79], [4.432, 2.27, 5.318], [3.819, 7.666, 13.049], [7.929, 3.869, 6.388], [2.699, 4.884, 10.318], [1.705, 0.028, 10.442], [6.676, 9.743, 8.002], [6.801, 7.912, 6.26], [5.627, 1.62, 7.679], [6.175, 0.134, 5.603], [7.431, 8.017, 16.476], [0.434, 5.36, 7.003], [0.163, 8.031, 6.31], [10.236, 8.516, 9.502], [0.61, 9.344, 10.591], [6.962, 4.166, 13.166], [4.159, 1.547, 11.963], [0.928, 6.899, 7.216], [2.892, 5.455, 8.793], [7.207, 5.324, 6.278], [4.56, 0.143, 11.218], [7.841, 6.827, 15.364], [2.429, 3.152, 13.063], [9.248, 6.048, 15.578], [9.863, 2.695, 18.118], [0.949, 0.126, 21.566], [9.694, 8.231, 23.576], [6.131, 3.837, 19.576], [4.651, 4.876, 16.062], [2.697, 1.542, 22.049], [2.518, 9.406, 19.298], [9.752, 1.448, 19.94], [6.198, 0.172, 23.521], [4.898, 8.935, 18.416], [9.695, 6.791, 22.052], [2.365, 8.793, 15.857], [2.894, 3.762, 15.776], [7.836, 4.897, 19.493], [4.445, 7.905, 21.762], [2.641, 1.405, 19.979], [1.011, 0.142, 19.496], [0.944, 1.207, 17.751], [4.446, 9.378, 23.151], [7.957, 5.377, 21.567], [2.696, 0.173, 23.522], [7.943, 7.903, 21.765], [2.614, 2.491, 17.386], [4.196, 3.806, 17.946], [8.849, 0.89, 17.69], [6.192, 8.231, 23.579], [4.446, 2.657, 21.759], [6.197, 5.422, 23.521], [4.446, 4.128, 23.15], [0.819, 5.469, 19.376], [6.124, 6.475, 19.897], [9.699, 5.422, 23.526], [2.696, 5.423, 23.524], [2.697, 8.233, 23.577], [7.957, 0.125, 21.567], [0.948, 5.375, 21.567], [9.698, 0.171, 23.524], [9.86, 0.53, 15.892], [9.683, 4.116, 19.577], [7.946, 2.654, 21.764], [2.701, 6.191, 19.79], [7.608, 8.783, 18.939], [9.711, 6.655, 19.955], [0.945, 7.904, 21.766], [6.559, 5.764, 15.471], [9.425, 7.811, 18.137], [2.694, 6.793, 22.051], [6.194, 6.792, 22.052], [0.946, 9.378, 23.152], [7.961, 6.236, 18.064], [4.656, 6.296, 17.53], [1.239, 3.807, 18.189], [4.451, 0.13, 21.566], [9.698, 2.981, 23.574], [7.946, 9.377, 23.151], [6.194, 2.982, 23.575], [0.949, 2.654, 21.762], [0.948, 4.127, 23.151], [8.159, 0.095, 19.392], [2.698, 2.982, 23.576], [6.264, 1.038, 19.718], [6.241, 7.52, 18.148], [6.195, 1.544, 22.051], [-0.533, 9.366, 19.358], [6.413, 0.722, 16.925], [7.949, 4.127, 23.151], [4.246, 10.514, 19.442], [9.871, 9.072, 16.586], [5.965, 2.403, 17.917], [9.697, 1.541, 22.05], [4.447, 5.378, 21.565], [0.693, 6.784, 17.832], [6.115, 6.45, 13.179], [0.356, 7.775, 14.972], [3.245, 10.205, 13.771], [10.037, 2.702, 15.96], [4.114, 2.217, 14.359], [2.726, 1.125, 15.773], [4.193, 5.402, 14.091], [5.707, 3.195, 15.919], [5.36, 8.965, 14.797], [7.919, 3.788, 15.412], [2.838, 7.794, 17.837], [4.168, 1.316, 17.974], [6.922, 9.884, 15.654], [7.831, 7.555, 13.945], [4.528, 5.149, 19.492], [7.909, 3.396, 17.807], [0.986, 4.09, 14.571]]}, "run_times": ["melt and quench of 2 cells with the learned potential PET-MAD, 64 runs (161 atoms): 2,062 to 7,058 s each on 4 vCPUs (AMD EPYC, Intel Xeon).", "r²SCAN relaxation, 128 runs (161 atoms): 92 to 856 s each on 16 vCPUs (AMD EPYC, Intel Xeon).", "HSE06 single point, 4 runs (161 atoms): 427 to 442 s each on 16 vCPUs (AMD EPYC)."]}